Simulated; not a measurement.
{"formula": "In2TeS4", "space_group": "I4/m", "property": "quasiparticle band gap", "method": {"name": "G₀W₀ from r²SCAN, without phonons or spin–orbit coupling, but for the values that name the coupling", "program": "dft", "known_error": "In our tests on 16 semiconductors with heavy atoms, none an oxide, G₀W₀ from r²SCAN missed the measured band gap by 0.2 eV on average without spin–orbit coupling, and by 0.13 with it."}, "notes": ["For the gap with spin–orbit coupling, each band edge is moved as the coupling moves it in r²SCAN.", "The DFT code gives the quasiparticle levels, and our own scripts extrapolate them in plane waves and k-points and interpolate them onto a denser mesh of k-points.", "Coordinates of k are in the reciprocal axes of the conventional cell."], "caution": "Some of these results are doubtful; see the notes after them.", "structure": {"cell": {"a": 7.276, "c": 6.757}, "sites": [["In", "4d", 0, 0.5, 0.25], ["Te", "2a", 0, 0, 0], ["S", "8h", 0.1811, 0.3242, 0]], "relaxed_in": "r²SCAN+rVV10", "starting_structure": "a calculated one from the Alexandria database"}, "values": {"band_gap_eV": 2.64, "gap_type": "indirect", "valence_top_at": "near k = (0, 0, 0.56)", "conduction_bottom_at": "near k = (0.25, 0.14, 0)", "least_direct_gap_eV": 2.95, "least_direct_gap_at": "near k = (0.3, 0.17, 0)", "numerical_error_eV": 0.06, "quasiparticle_weight_at_valence_top": 0.76, "quasiparticle_weight_at_conduction_bottom": 0.79, "gap_between_the_same_states_in_r²SCAN_eV": 1.88, "gap_between_the_same_states_with_bare_exchange_eV": 7.9, "band_gap_with_spin_orbit_eV": 2.66, "least_direct_gap_with_spin_orbit_eV": 2.96}, "ground_state": {"method": "r²SCAN+rVV10", "program": "dft", "energy_above_hull_meV_per_atom": 48, "band_gap_eV": 1.85, "band_gap_with_spin_orbit_eV": 1.87, "magnetic_order": "none"}, "notes_on_the_results": {"notes": ["G₀W₀ starts from r²SCAN without rVV10, whose gap on this structure is 1.86 eV.", "In r²SCAN+rVV10 the valence-band top is at the zone-boundary point k = (0.5, 0.5, 0), where G₀W₀'s band is too near its own top to tell which is higher.", "On 32 k-points, with the screening and the empty bands cut off at 100 eV, G₀W₀'s gap is an unconverged 2.65 eV. Extrapolating the mesh, from 16 and 32 points, changes that by −0.01 eV. Extrapolating the basis, by runs with harder PAW files and cutoffs of up to 260 eV on a coarser mesh, and by a remainder that is fitted to higher cutoffs in small cells, changes it by −0.01 eV. An edge lies between the mesh's points, where the correction is interpolated. The numerical error is about ±0.06 eV, mostly from the basis."]}, "run_times": {"this_property": ["G₀W₀@r²SCAN quasiparticle energies with their ground state, 6 runs (7 atoms): from 5 s (4 k-points, 439 bands, 100 eV screening cutoff) to 50 s (4 k-points, 1,744 bands, 260 eV screening cutoff) on 4 vCPUs (AMD EPYC), summing to 2.1 min.", "r²SCAN+rVV10 single point with band energies, 2 runs (7 atoms, 4×4×4 k-mesh, bands at 3 k-points): 3 to 8 s each on 4 vCPUs.", "r²SCAN single point, 2 runs (7 atoms): 4 s (4×4×4 k-mesh) and 7 s (6×6×6 k-mesh) on 4 vCPUs (AMD EPYC).", "r²SCAN single point with band energies, 6 runs (7 atoms, 4×4×4 k-mesh): from 4 s (bands at 3 k-points) to 11 s (bands at 55 k-points) on 4 vCPUs (AMD EPYC), summing to 38 s.", "r²SCAN+SOC single point with band energies (7 atoms, 4×4×4 k-mesh, with a search for the band edges over many further k-points): 3 s on one H100 GPU.", "Together these used 13 vCPU-minutes and 3 s of an H100."]}}